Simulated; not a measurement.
{"formula": "NpI4", "space_group": "C2/c", "property": "magnetic ground state among collinear orders", "method": {"name": "r²SCAN+rVV10", "program": "dft", "known_error": "On compounds of Ce, Yb and the actinides in our tests, it told rightly whether a magnet has a net moment or is an antiferromagnet in 29 of 41, and gave moments to 30 of 43 that have no magnetic order."}, "notes": ["The moments are spins alone, and a site's is that within a sphere whose radius is about 0.4 of its atom's shortest bond.", "A label such as I1 counts that element's sites, in the structure's order.", "The values with spin–orbit coupling rest on a further run, with no atom moved and the spins started along c. All the others leave it out. A small change in an actinide's spin doesn't show that the coupling matters little.", "A partly filled 5f shell has several states in r²SCAN, and a calculation can end in one that is up to 0.1 eV per atom above the lowest, with another gap and another ranking of the magnetic orders.", "The moments on neptunium are the spins alone, without the orbital moment, which opposes the spin and is usually as large or larger. The real moments on neptunium, and their order, may be quite different, or they may vanish.", "The fillings of the 5f orbitals in these states weren't compared, so some of the difference between them may not be a coupling of the spins.", "r²SCAN puts the filled 5f levels of neptunium too high and the empty ones too low, so the real gap may be much wider than r²SCAN's, as it was by 1.5 to 2 eV in our tests of three dioxides."], "caution": "Some of these results are doubtful; see the notes after them.", "values": {"magnetic_order": "antiferromagnetic", "kind_of_order_is_decided_in_this_method": true, "net_moment_μB_per_formula_unit": 0.0, "site_moments_μB": {"Np": [3.13, -3.13], "I1": [0.06, -0.06, 0.0], "I2": [0.07, -0.07]}, "with_spin_orbit": {"sizes_of_spin_moments_μB": {"Np": 2.96}}, "without_it_on_the_same_k_points": {"sizes_of_spin_moments_μB": {"Np": 3.13}}, "list_of_orders": [{"order": "spins opposed in half of the Np–Np pairs at 4.49 Å and none at 8.06 Å", "energy_meV_per_magnetic_atom": -155}, {"order": "the ground state's order (spins opposed in half of the Np–Np pairs at 4.49 Å and half at 8.06 Å)", "energy_meV_per_magnetic_atom": -155}, {"order": "spins opposed in half of the Np–Np pairs at 4.49 Å and all at 8.06 Å", "energy_meV_per_magnetic_atom": -155}, {"order": "spins opposed in all of the Np–Np pairs at 4.49 Å and half at 8.06 Å", "energy_meV_per_magnetic_atom": -152}, {"order": "parallel spins", "energy_meV_per_magnetic_atom": 0}]}, "structure": {"cell": {"a": 13.83, "b": 8.418, "c": 7.524, "beta": 90.66}, "sites": [["Np", "4e", 0, 0.1455, 0.25], ["I", "8f", 0.124, 0.1216, 0.9173], ["I", "8f", 0.1299, 0.3772, 0.401]], "relaxed_in": "r²SCAN+rVV10", "starting_structure": "a calculated one from the Alexandria database"}, "ground_state": {"method": "r²SCAN+rVV10", "program": "dft", "energy_above_hull_meV_per_atom": 28}, "notes_on_the_results": {"notes": ["By their coarse meshes of k-points, the list's energies can be several meV off.", "Spins are opposed in half of the Np–Np pairs at 4.49 Å.", "This is the lowest state found from 14 collinear starts. The list's distances and energies, per Np, are from rougher runs with fewer k-points, on the structure relaxed from parallel spins. With the two compared states relaxed and with the full k-points, this state lies 166 meV per Np below parallel spins. The order that is lowest in the list has no final run to set against this one, so the pattern of the opposed spins is in doubt. The list leaves out further states, from −45 up.", "The ground state's band edges weren't searched for again with spin–orbit coupling, so its gap with that may be too wide."]}}